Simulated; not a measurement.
{"formula": "Ca3Fe2Ge4", "space_group": "C2/m", "property": "magnetocrystalline anisotropy and orbital moments", "method": {"name": "r²SCAN with spin–orbit coupling, in the projected form, by second variation, summed by tetrahedra, without the spins' canting", "program": "dft", "known_error": "On 20 ferromagnetic metals in our tests, given their measured structures and orders, it had the measured easy direction for 16 and the anisotropy constant within a factor of two for 10, but another order can reverse its sign. r²SCAN has no unique form for spins that can tilt. On 60 random magnets with small cells, in the DFT code but with smearing, older PAW data and coarser k-meshes, the spin–orbit part in its multicollinear form, which we trust less, differed from the projected form's by a median of 21%, and had the other sign for 6."}, "notes": ["In the calculated order, spins are opposed in all of the Fe–Fe pairs at 3.06 Å and in none at 4.23 Å. The real crystal's pattern can be another.", "The anisotropy is for 0 K, and includes the dipolar energy. We haven't tested the orbital moments against measurements.", "The remaining notes are on the crystal's structure and ground state.", "r²SCAN puts the magnetic metals Cr, Fe and Co too low in energy beside many of their compounds, so one that has been made can seem unstable, most of all where that element is among its competing phases.", "r²SCAN can give a metal moments that are too large, or that the real one lacks, and can choose the wrong order."], "caution": "Some of these results are doubtful; see the notes after them.", "values": {"anisotropy_constant_MJ_per_m3": 0.077, "anisotropy_energy_meV_per_magnetic_atom": 0.045, "easy_axis": "[1 0 −0.39]", "hard_axis": "b", "direction_is_clear_of_the_k_point_error": true, "orbital_moments_μB": {"spins along [1 0 −0.39]": {"Fe": 0.065}, "spins along [0.40 0 1]": {"Fe": 0.073}}}, "structure": {"cell": {"a": 11.166, "b": 4.228, "c": 8.23, "beta": 107.17}, "sites": [["Ca", "2a", 0, 0, 0], ["Ca", "4i", 0.3887, 0, 0.3085], ["Fe", "4i", 0.3055, 0, 0.6352], ["Ge", "4i", 0.1081, 0, 0.4045], ["Ge", "4i", 0.2824, 0, 0.9237]], "relaxed_in": "r²SCAN", "starting_structure": "a calculated one from the Alexandria database"}, "ground_state": {"method": "r²SCAN", "program": "dft", "energy_above_hull_meV_per_atom": 81, "magnetic_order": "antiferromagnetic"}, "notes_on_the_results": {"notes": ["Spin–orbit coupling is added to the collinear state by second variation. In r²SCAN the spin moments within atomic spheres are Fe ±2.68 μB.", "The easiest direction is [1 0 −0.39]. Spins along [0.40 0 1] cost 0.045 meV per magnetic atom more, and along b, the hardest, 0.158. The barrier between the first two is K = 0.077 MJ/m³, to within about 0.035 from the k-points and how they are summed.", "In meV per magnetic atom, the energy along [0.40 0 1] less that along [1 0 −0.39] is made of +0.0221 from spin–orbit coupling in second variation with smearing, −0.0026 from removing the smearing and +0.0252 from the dipolar fields between the atoms (without a sample's shape). Half the change in each element's spin–orbit energy is Ca −0.0031, Fe −0.0362, Ge +0.0615. That splits what two elements cause together equally between them, and would add up to the first part if second order were exact.", "Orbital moments are means over a site's atoms, projected on orthogonalised (Löwdin) atomic orbitals, in second variation, and positive where parallel to the atom's spin.", "The elements' parts nearly cancel, so second variation may be far off a self-consistent result.", "The dipolar part is summed over the spin density of the run without spin–orbit coupling. It leaves out each atom's field on itself, taking an atom to be all the points that lie nearest to it. With touching spheres as the atoms, it would be +0.0235 meV per magnetic atom, in place of +0.0252.", "In its projected form, r²SCAN sees the spin density only along the direction that is being tested, so a tilt of the spins away from that direction has no exchange field. Symmetry lets the spins cant when they lie along some of these directions. The projected form leaves out the energy of that canting, which can exceed the whole anisotropy, and reverse its sign.", "The finest k-mesh has 6,480 points. The directions' energies are summed on it by tetrahedra, which have no smearing but converge more slowly with the k-mesh. The density, the spin and orbital moments and the elements' shares have a Gaussian smearing of 0.1 eV. The PAW data and the cutoff, of 561 eV, are the defaults of the DFT code."]}, "run_times": {"this_property": ["r²SCAN single point (9 atoms, 240 k-points, spin-polarised): 33 s on 8 vCPUs (Intel Xeon).", "NumPy and SciPy, dipolar sum over the spin density: 3 s on 8 vCPUs (Intel Xeon).", "r²SCAN single point with force-theorem magnetic anisotropy, continued from the converged state, 2 runs (9 atoms, 240 k-points, spin-polarised): 5.0 min (1,920-point k-mesh for the non-self-consistent bands) and 12 min (6,480-point k-mesh for the non-self-consistent bands) on 8 vCPUs (Intel Xeon).", "Together these used 2.4 vCPU-hours."]}}